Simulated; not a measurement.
{"formula": "Li2Ni(PO4)F", "space_group": "Pnma", "property": "band gap", "method": {"name": "HSE06, without phonons or spin–orbit coupling", "program": "dft", "known_error": "In our tests on 44 magnetic insulators of 3d metals, HSE06 missed the measured gap, mostly an edge of absorption, by 0.7 eV on average, and was usually too wide."}, "notes": ["The least direct gap is taken within one spin.", "Excitations within a partly filled d shell can absorb light far below this gap.", "Coordinates of k are in the reciprocal axes of the conventional cell.", "The remaining notes are on the crystal's structure and ground state.", "r²SCAN+U can choose the wrong magnetic order, or give one to a crystal that really has none."], "caution": "The crystal's structure or ground state is in some doubt; see the notes after the results.", "structure": {"cell": {"a": 10.437, "b": 6.281, "c": 10.816}, "sites": [["Li", "4c", 0.0266, 0.25, 0.2273], ["Li", "4c", 0.2717, 0.25, 0.9185], ["Li", "8d", 0.2384, 0.0051, 0.1675], ["Ni", "4a", 0, 0, 0], ["Ni", "4b", 0, 0, 0.5], ["P", "4c", 0.0219, 0.25, 0.7561], ["P", "4c", 0.2435, 0.25, 0.4216], ["O", "4c", 0.1693, 0.25, 0.7573], ["O", "4c", 0.2159, 0.25, 0.2829], ["O", "4c", 0.3898, 0.25, 0.4441], ["O", "4c", 0.4723, 0.25, 0.8791], ["O", "8d", 0.0357, 0.5523, 0.1804], ["O", "8d", 0.1902, 0.0491, 0.4862], ["F", "4c", 0.128, 0.25, 0.0252], ["F", "4c", 0.4521, 0.25, 0.1173]], "relaxed_in": "r²SCAN+U (U = 2.4 eV on Ni)", "starting_structure": "a calculated one from the Materials Project"}, "values": {"band_gap_eV": 5.4, "gap_type": "between opposite spins", "valence_top_at": "zone-boundary point k = (0.5, 0, 0.5)", "conduction_bottom_at": "Γ", "least_direct_gap_eV": 5.47, "least_direct_gap_at": "zone-boundary point k = (0.5, 0, 0.5)", "sizes_of_the_largest_moments_within_atomic_spheres_μB": {"Ni": 1.74}}, "ground_state": {"method": "r²SCAN+U", "program": "dft", "energy_above_hull_meV_per_atom": 0, "band_gap_eV": 4.11, "magnetic_order": "ferrimagnetic"}, "notes_on_the_results": {"notes": ["The valence top is in the spin of the positive moments, and the conduction bottom in the other.", "The remaining notes are on the crystal's structure and ground state.", "Learned potentials relaxed some other structures of this formula and put them higher, and DFT didn't calculate them, so one may still be lower.", "Its opposed Ni moments are equal, as in an antiferromagnet, and it counts as ferrimagnetic only because no symmetry relates their sites."]}, "run_times": {"this_property": ["HSE06 single point with band energies (72 atoms, 12 k-points, bands at 6 k-points, spin-polarised): 99 s on 32 vCPUs (AMD EPYC)."]}}